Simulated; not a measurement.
{"formula": "NiPdGe", "space_group": "P-62m", "property": "optical response and colour of a metal", "method": {"name": "r²SCAN", "program": "dft", "known_error": "In our tests on 21 metals, its reflectance near 633 nm missed the measured one by 4 percentage points in the median, but by 19 to 28 in copper, TiN and AuAl₂, and in an earlier test by 38 in VN."}, "notes": ["The spectrum is that of independent particles, without local fields or spin–orbit coupling. The free electrons' damping isn't calculated, but taken as 0.1 eV. The transitions between bands are smeared by 0.1 eV, and their lifetimes, which would smooth peaks and dips, are left out.", "A reflectance is a flat surface's at normal incidence, and the colour is that of its mirror reflection in daylight. They and ε are means over polarisations. The film is free-standing and has that mean ε, and the sunlight is AM1.5G. The sphere is far smaller than the wavelength, and a value for a range is a mean over photon energy.", "The lowest plasmon is taken as the first energy at which ε₁ rises through zero with an ε₂ under 2, or under 5 if that zero is sharp. The strongest peak of energy loss can lie far higher. Over 8 eV ε₁ often grazes zero, so the plasmon can be many eV wide, and another zero could have counted. Its energy hasn't been tested against measurement."], "caution": "The crystal's structure or ground state is in some doubt; see the notes after the results.", "structure": {"cell": {"a": 6.224, "c": 3.586}, "sites": [["Ni", "3f", 0.2524, 0, 0], ["Pd", "3g", 0.5964, 0, 0.5], ["Ge", "1b", 0, 0, 0.5], ["Ge", "2c", "1/3", "2/3", 0]], "relaxed_in": "r²SCAN", "starting_structure": "a calculated one from the Alexandria database"}, "values": {"unscreened_plasma_energy_of_free_electrons_eV": 4.06, "least_unscreened_plasma_energy_over_polarisations_eV": 3.86, "polarisation_of_plasmon_and_onset": "along c", "lowest_plasmon_eV": 17.36, "interband_onset_eV": null, "reflectance_percent": {"450 nm": 49, "550 nm": 52, "633 nm": 54, "650 nm": 55}, "permittivity_at_633_nm": {"ε1": -0.93, "ε2": 20}, "interband_ε2": {"0.5 eV": 34, "0.75 eV": 24, "1 eV": 30, "1.25 eV": 38, "1.5 eV": 31, "2 eV": 19, "3 eV": 13, "5 eV": 8.3}, "plasmonic_quality_−ε1/ε2_at_633_nm": 0.05, "colour_CIELAB": {"L*": 78, "a*": 1, "b*": 2, "C*": 3}, "sunlight_absorbed_by_an_opaque_piece_percent": 43, "daylight_through_a_10_nm_film_percent": 25, "width_of_hyperbolic_range_eV": 0.0, "absorption_of_a_small_sphere_in_water_um2_per_um3": {"400 to 700 nm": 16, "700 to 1350 nm": 4.6}, "mean_interband_ε2_from_800_to_2500_nm": 31}, "ground_state": {"method": "r²SCAN", "program": "dft", "energy_above_hull_meV_per_atom": 42, "magnetic_order": "none"}, "notes_on_the_results": {"notes": ["The free electrons' plasma energy is 4.06 eV (3.9 across c and 4.4 along c). The plasmon is given for light polarised along c, where the crystal conducts best. That polarisation's ε₁ first rises through zero at 0.78 eV, but with an ε₂ of 19 that is too damped to count as a plasmon. The lowest zero that is sharp, or has little loss, is the plasmon at 17.36 eV.", "Up to 8 eV, the mean ε₂ of the transitions between bands has a local peak of 38 at 1.3 eV. For light polarised along c, the ε₂ of the transitions between bands is already over 1 at 0.3 eV, the lowest energy that is looked at, so no onset is given. A clear window, in which it stays under 1 just above the plasmon, is looked for only where the plasmon lies under 5 eV.", "At 633 nm, by axis, ε is 0.61 + 19i across c and −4.0 + 21i along c. Depending on the polarisation, it reflects 52% across c and 58% along c, a contrast of 6 points.", "The absorption of a small sphere of it in water has no strong, clear peak between 0.5 and 5 eV, but rises to 56 μm² per μm³ by 5 eV. The sphere's plasmon needs ε₁ near −3.5 and a small ε₂.", "From 5.24 eV to 6.22 eV, ε₁ is negative for one polarisation and positive for another, and that is the widest of several such stretches. But to count as hyperbolic it has to be larger in size than ε₂ in both, and no such range is 0.05 eV wide. Within that stretch it comes nearest at 5.98 eV, where ε is 0.78 + 7.5i across c and −0.78 + 7.5i along c.", "The remaining notes are on the crystal's structure and ground state.", "The crystal lies 42 meV per atom above another structure of this formula, one from the Materials Project in space group P4/nmm."]}, "run_times": {"this_property": ["r²SCAN single point with independent-particle optics (9 atoms, 588 k-points, 146 bands, k·p interpolation between the k-points): 2.5 min on 4 vCPUs (Intel Xeon)."]}}